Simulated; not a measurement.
{"series": "Ions by the loss of C4H6 from M(MeCp)(C4H6), in the gas", "what_changes": "the central atom, M", "about": "These values are gathered from the members' own records, and the series may have further members that aren't given here. A pair of members is compared in the methods that have both. The methods disagree on it if two put it in opposite orders, each by more than any stated margin, and it's otherwise too close to tell if one is within that margin. Signs are counted likewise. A percentage is null where the mean size is within the margin. Agreement between methods doesn't show that they're right.", "quantities": [{"quantity": "the threshold at 0 K of dissociative ionisation, in eV", "methods_and_checks": ["A threshold is the least energy that an electron has to bring for the parts at rest, with no barrier or resonance calculated, and a negative one means that the step gives out energy. Single points in PySCF, in a triple-zeta basis with diffuse functions (quadruple zeta for CCSD(T)), on ωB97X-D3(BJ) structures, with a shared spin–orbit shift and, unless the value is vertical, zero-point energy. A member may never have been made. Each ion has the lowest form that any start reached. Other isomers weren't searched for, and may lie lower. The check that follows covers only the members that are marked as within it. On 16 measured thresholds of dissociative ionisation (of halomethanes, three hydrides and three carbonyls), ωB97M-V is off by a mean of 0.25 eV (2.1%), which passes the limit of 3% that was set beforehand, as do its trends."], "members": [{"member": "e⁻ + Co(MeCp)(C4H6) → Co(MeCp)⁺ + 1,3-C4H6 + 2 e⁻", "note": "The double hybrid lies 0.62 eV outside the other functionals' range for this value. Either side may be wrong, as where one determinant describes a species badly.", "ωB97M-V": 8.83, "PBE0-D3(BJ)": 8.88, "r²SCAN-D4": 9.76, "B2GP-PLYP-D3(BJ)": 10.37}, {"member": "e⁻ + Rh(MeCp)(C4H6) → Rh(MeCp)⁺ + 1,3-C4H6 + 2 e⁻", "ωB97M-V": 9.44, "PBE0-D3(BJ)": 9.61, "r²SCAN-D4": 9.76, "B2GP-PLYP-D3(BJ)": 10.0}, {"member": "e⁻ + Ir(MeCp)(C4H6) → Ir(MeCp)⁺ + 1,3-C4H6 + 2 e⁻", "ωB97M-V": 10.9, "PBE0-D3(BJ)": 11.06, "r²SCAN-D4": 11.1, "B2GP-PLYP-D3(BJ)": 11.2}], "agreement": {"margin": 0.05, "all methods": {"on_each_member's_sign": {"agree": 3, "disagree": 0}, "on_each_pair's_order": {"agree": 2, "disagree": 1}}, "PBE0-D3(BJ) against ωB97M-V": {"on_each_member's_sign": {"agree": 3, "disagree": 0}, "on_each_pair's_order": {"agree": 3, "disagree": 0}, "mean_difference": 0.127, "mean_absolute_difference_as_percent_of_the_mean_size": 1.3, "mean_absolute_difference_in_changes_between_members_as_percent_of_their_mean_size": 5.8}, "r²SCAN-D4 against ωB97M-V": {"on_each_member's_sign": {"agree": 3, "disagree": 0}, "on_each_pair's_order": {"agree": 2, "disagree": 0, "too_close_to_tell": 1}, "mean_difference": 0.483, "mean_absolute_difference_as_percent_of_the_mean_size": 5.0, "mean_absolute_difference_in_changes_between_members_as_percent_of_their_mean_size": 35.3}, "B2GP-PLYP-D3(BJ) against ωB97M-V": {"on_each_member's_sign": {"agree": 3, "disagree": 0}, "on_each_pair's_order": {"agree": 2, "disagree": 1}, "mean_difference": 0.8, "mean_absolute_difference_as_percent_of_the_mean_size": 8.2, "mean_absolute_difference_in_changes_between_members_as_percent_of_their_mean_size": 59.9}}}, {"quantity": "the threshold at 0 K of dissociative attachment, with the electron on what remains, in eV", "methods_and_checks": ["A threshold is the least energy that an electron has to bring for the parts at rest, with no barrier or resonance calculated, and a negative one means that the step gives out energy. Single points in PySCF, in a triple-zeta basis with diffuse functions (quadruple zeta for CCSD(T)), on ωB97X-D3(BJ) structures, with a shared spin–orbit shift and, unless the value is vertical, zero-point energy. A member may never have been made. Each ion has the lowest form that any start reached. Other isomers weren't searched for, and may lie lower. Thresholds of attachment aren't checked against measurements."], "members": [{"member": "e⁻ + Co(MeCp)(C4H6) → Co(MeCp)⁻ + 1,3-C4H6", "ωB97M-V": 1.64, "PBE0-D3(BJ)": 1.66, "r²SCAN-D4": 2.27, "B2GP-PLYP-D3(BJ)": 2.73}, {"member": "e⁻ + Rh(MeCp)(C4H6) → Rh(MeCp)⁻ + 1,3-C4H6", "ωB97M-V": 2.63, "PBE0-D3(BJ)": 2.73, "r²SCAN-D4": 2.8, "B2GP-PLYP-D3(BJ)": 3.22}, {"member": "e⁻ + Ir(MeCp)(C4H6) → Ir(MeCp)⁻ + 1,3-C4H6", "ωB97M-V": 3.65, "PBE0-D3(BJ)": 3.76, "r²SCAN-D4": 3.55, "B2GP-PLYP-D3(BJ)": 3.96}], "agreement": {"margin": 0.05, "all methods": {"on_each_member's_sign": {"agree": 3, "disagree": 0}, "on_each_pair's_order": {"agree": 3, "disagree": 0}}, "PBE0-D3(BJ) against ωB97M-V": {"on_each_member's_sign": {"agree": 3, "disagree": 0}, "on_each_pair's_order": {"agree": 3, "disagree": 0}, "mean_difference": 0.0767, "mean_absolute_difference_as_percent_of_the_mean_size": 2.9, "mean_absolute_difference_in_changes_between_members_as_percent_of_their_mean_size": 4.5}, "r²SCAN-D4 against ωB97M-V": {"on_each_member's_sign": {"agree": 3, "disagree": 0}, "on_each_pair's_order": {"agree": 3, "disagree": 0}, "mean_difference": 0.233, "mean_absolute_difference_as_percent_of_the_mean_size": 11.4, "mean_absolute_difference_in_changes_between_members_as_percent_of_their_mean_size": 36.3}, "B2GP-PLYP-D3(BJ) against ωB97M-V": {"on_each_member's_sign": {"agree": 3, "disagree": 0}, "on_each_pair's_order": {"agree": 3, "disagree": 0}, "mean_difference": 0.663, "mean_absolute_difference_as_percent_of_the_mean_size": 25.1, "mean_absolute_difference_in_changes_between_members_as_percent_of_their_mean_size": 38.8}}}]}